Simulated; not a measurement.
{"formula": "KZn(HPO4)(H2PO4)·H2O", "space_group": "P-1", "property": "infrared spectrum", "method": {"name": "r²SCAN, from the harmonic vibrations at Γ and the Born charges", "program": "dft", "known_error": "In our tests of r²SCAN on 200 measured infrared and Raman lines of 41 crystals, half of the frequencies were within 1.6% and nine in ten within 7%, soft ones worst, but no intensity was compared with a measurement."}, "notes": ["By symmetry, the optical modes are 54Ag, seen in Raman spectra alone; and 51Au, seen in infrared spectra alone.", "Only a few kinds of bond are examined in naming a mode's motion, so it may also stretch others.", "The lines are at their harmonic, transverse frequencies. Stability away from Γ wasn't calculated. Intensities are areas, averaged over directions and for a mole of the formula as it's written. A relative one has the largest as 100, and is null where symmetry forbids the line. Only the main shares of the kinetic energy are given.", "The remaining notes are on the crystal's structure and ground state.", "The gap in r²SCAN is typically 20 to 30% too narrow, by our tests."], "caution": "Some of these results are doubtful; see the notes after them.", "structure": {"cell": {"a": 7.576, "b": 7.809, "c": 7.928, "alpha": 64.64, "beta": 84.81, "gamma": 72.64}, "sites": [["K", "2i", 0.1374, 0.2776, 0.2202], ["Zn", "2i", 0.2595, 0.7321, 0.03], ["H", "2i", 0.1429, 0.7861, 0.4314], ["H", "2i", 0.2034, 0.4209, 0.5703], ["H", "2i", 0.4436, 0.8323, 0.2748], ["H", "2i", 0.4729, 0.7977, 0.542], ["H", "2i", 0.4576, 0.0203, 0.7318], ["P", "2i", 0.0804, 0.1792, 0.7405], ["P", "2i", 0.3799, 0.5488, 0.7452], ["O", "2i", 0.0298, 0.6993, 0.1578], ["O", "2i", 0.0479, 0.9007, 0.3351], ["O", "2i", 0.1615, 0.3122, 0.5608], ["O", "2i", 0.2359, 0.0036, 0.86], ["O", "2i", 0.2594, 0.5655, 0.9068], ["O", "2i", 0.2623, 0.585, 0.5807], ["O", "2i", 0.436, 0.932, 0.3218], ["O", "2i", 0.4747, 0.6546, 0.1865], ["O", "2i", 0.4843, 0.7133, 0.6812]], "relaxed_in": "r²SCAN", "starting_structure": "a measured one from the Crystallography Open Database"}, "values": {"infrared_active_lines": 51, "strongest_line_cm-1": 2885, "its_intensity_km_per_mol": 4126, "total_intensity_km_per_mol": 19687, "highest_polar_longitudinal_frequency_cm-1": 3591, "lines": [{"frequency_cm-1": 37, "symmetry": "Ag", "relative_intensity": null, "raman_active": true, "kinetic_energy": "O 63%"}, {"frequency_cm-1": 70, "symmetry": "Ag", "relative_intensity": null, "raman_active": true, "kinetic_energy": "O 67%, P 20%"}, {"frequency_cm-1": 74, "symmetry": "Ag", "relative_intensity": null, "raman_active": true, "kinetic_energy": "O 57%, K 23%"}, {"frequency_cm-1": 78, "symmetry": "Au", "relative_intensity": 0, "raman_active": false, "kinetic_energy": "K 47%, O 40%"}, {"frequency_cm-1": 81, "symmetry": "Ag", "relative_intensity": null, "raman_active": true, "kinetic_energy": "K 67%, O 18%"}, {"frequency_cm-1": 84, "symmetry": "Au", "relative_intensity": 1, "raman_active": false, "kinetic_energy": "K 74%"}, {"frequency_cm-1": 90, "symmetry": "Ag", "relative_intensity": null, "raman_active": true, "kinetic_energy": "O 48%, K 33%"}, {"frequency_cm-1": 94, "symmetry": "Ag", "relative_intensity": null, "raman_active": true, "kinetic_energy": "O 42%, K 29%, Zn 22%"}, {"frequency_cm-1": 99, "symmetry": "Ag", "relative_intensity": null, "raman_active": true, "kinetic_energy": "O 46%, K 21%, Zn 16%"}, {"frequency_cm-1": 99, "symmetry": "Au", "relative_intensity": 0, "raman_active": false, "kinetic_energy": "O 59%, K 30%"}, {"frequency_cm-1": 104, "symmetry": "Au", "relative_intensity": 1, "raman_active": false, "kinetic_energy": "K 60%, O 36%"}, {"frequency_cm-1": 109, "symmetry": "Ag", "relative_intensity": null, "raman_active": true, "kinetic_energy": "O 64%, P 16%"}, {"frequency_cm-1": 109, "symmetry": "Au", "relative_intensity": 0, "raman_active": false, "kinetic_energy": "O 61%, Zn 17%"}, {"frequency_cm-1": 113, "symmetry": "Ag", "relative_intensity": null, "raman_active": true, "kinetic_energy": "K 47%, Zn 26%, O 25%"}, {"frequency_cm-1": 117, "symmetry": "Au", "relative_intensity": 0, "raman_active": false, "kinetic_energy": "O 65%"}, {"frequency_cm-1": 119, "symmetry": "Ag", "relative_intensity": null, "raman_active": true, "kinetic_energy": "O 47%, Zn 23%, K 21%"}, {"frequency_cm-1": 124, "symmetry": "Au", "relative_intensity": 0, "raman_active": false, "kinetic_energy": "O 81%"}, {"frequency_cm-1": 127, "symmetry": "Ag", "relative_intensity": null, "raman_active": true, "kinetic_energy": "O 66%, P 18%"}, {"frequency_cm-1": 128, "symmetry": "Au", "relative_intensity": 1, "raman_active": false, "kinetic_energy": "O 59%, Zn 25%"}, {"frequency_cm-1": 136, "symmetry": "Ag", "relative_intensity": null, "raman_active": true, "kinetic_energy": "O 63%, Zn 22%"}, {"frequency_cm-1": 137, "symmetry": "Au", "relative_intensity": 0, "raman_active": false, "kinetic_energy": "O 73%"}, {"frequency_cm-1": 158, "symmetry": "Au", "relative_intensity": 0, "raman_active": false, "kinetic_energy": "O 62%, P 16%"}, {"frequency_cm-1": 160, "symmetry": "Ag", "relative_intensity": null, "raman_active": true, "kinetic_energy": "O 69%"}, {"frequency_cm-1": 190, "symmetry": "Au", "relative_intensity": 0, "raman_active": false, "kinetic_energy": "O 73%, Zn 16%"}, {"frequency_cm-1": 198, "symmetry": "Ag", "relative_intensity": null, "raman_active": true, "kinetic_energy": "O 83%", "motion": "shifts H₂O groups"}, {"frequency_cm-1": 214, "symmetry": "Au", "relative_intensity": 0, "raman_active": false, "kinetic_energy": "O 78%", "motion": "shifts H₂O groups"}, {"frequency_cm-1": 222, "symmetry": "Ag", "relative_intensity": null, "raman_active": true, "kinetic_energy": "O 76%"}, {"frequency_cm-1": 225, "symmetry": "Au", "relative_intensity": 0, "raman_active": false, "kinetic_energy": "O 87%"}, {"frequency_cm-1": 226, "symmetry": "Ag", "relative_intensity": null, "raman_active": true, "kinetic_energy": "O 79%", "motion": "shifts H₂O groups"}, {"frequency_cm-1": 243, "symmetry": "Ag", "relative_intensity": null, "raman_active": true, "kinetic_energy": "O 71%"}, {"frequency_cm-1": 254, "symmetry": "Au", "relative_intensity": 2, "raman_active": false, "kinetic_energy": "O 78%"}, {"frequency_cm-1": 257, "symmetry": "Au", "relative_intensity": 2, "raman_active": false, "kinetic_energy": "O 67%, Zn 18%"}, {"frequency_cm-1": 272, "symmetry": "Ag", "relative_intensity": null, "raman_active": true, "kinetic_energy": "O 68%, Zn 19%"}, {"frequency_cm-1": 275, "symmetry": "Ag", "relative_intensity": null, "raman_active": true, "kinetic_energy": "O 68%, Zn 19%"}, {"frequency_cm-1": 280, "symmetry": "Au", "relative_intensity": 5, "raman_active": false, "kinetic_energy": "O 62%, Zn 25%"}, {"frequency_cm-1": 283, "symmetry": "Au", "relative_intensity": 2, "raman_active": false, "kinetic_energy": "O 66%"}, {"frequency_cm-1": 292, "symmetry": "Ag", "relative_intensity": null, "raman_active": true, "kinetic_energy": "O 71%"}, {"frequency_cm-1": 331, "symmetry": "Au", "relative_intensity": 3, "raman_active": false, "kinetic_energy": "O 67%, Zn 20%"}, {"frequency_cm-1": 332, "symmetry": "Ag", "relative_intensity": null, "raman_active": true, "kinetic_energy": "O 76%"}, {"frequency_cm-1": 364, "symmetry": "Ag", "relative_intensity": null, "raman_active": true, "kinetic_energy": "O 91%", "motion": "bends H₂PO₄ groups"}, {"frequency_cm-1": 379, "symmetry": "Au", "relative_intensity": 3, "raman_active": false, "kinetic_energy": "O 93%", "motion": "bends H₂PO₄ groups"}, {"frequency_cm-1": 389, "symmetry": "Ag", "relative_intensity": null, "raman_active": true, "kinetic_energy": "O 92%", "motion": "bends HPO₄ groups"}, {"frequency_cm-1": 396, "symmetry": "Au", "relative_intensity": 0, "raman_active": false, "kinetic_energy": "O 91%", "motion": "bends HPO₄ groups"}, {"frequency_cm-1": 429, "symmetry": "Ag", "relative_intensity": null, "raman_active": true, "kinetic_energy": "O 88%", "motion": "bends H₂PO₄ groups"}, {"frequency_cm-1": 435, "symmetry": "Au", "relative_intensity": 0, "raman_active": false, "kinetic_energy": "O 89%", "motion": "bends H₂PO₄ groups"}, {"frequency_cm-1": 450, "symmetry": "Ag", "relative_intensity": null, "raman_active": true, "kinetic_energy": "O 89%", "motion": "bends HPO₄ groups"}, {"frequency_cm-1": 456, "symmetry": "Au", "relative_intensity": 0, "raman_active": false, "kinetic_energy": "O 91%", "motion": "bends HPO₄ groups"}, {"frequency_cm-1": 491, "symmetry": "Au", "relative_intensity": 2, "raman_active": false, "kinetic_energy": "O 67%, P 25%", "motion": "bends H₂PO₄ groups"}, {"frequency_cm-1": 509, "symmetry": "Ag", "relative_intensity": null, "raman_active": true, "kinetic_energy": "O 72%, P 23%", "motion": "bends H₂PO₄ groups"}, {"frequency_cm-1": 513, "symmetry": "Ag", "relative_intensity": null, "raman_active": true, "kinetic_energy": "H 76%, O 19%", "motion": "turns H₂O groups"}, {"frequency_cm-1": 519, "symmetry": "Au", "relative_intensity": 2, "raman_active": false, "kinetic_energy": "H 60%, O 29%", "motion": "turns H₂O groups"}, {"frequency_cm-1": 534, "symmetry": "Au", "relative_intensity": 0, "raman_active": false, "kinetic_energy": "O 56%, H 22%, P 20%"}, {"frequency_cm-1": 541, "symmetry": "Ag", "relative_intensity": null, "raman_active": true, "kinetic_energy": "O 71%, P 23%", "motion": "bends HPO₄ groups"}, {"frequency_cm-1": 545, "symmetry": "Ag", "relative_intensity": null, "raman_active": true, "kinetic_energy": "O 63%, P 23%", "motion": "bends H₂PO₄ groups"}, {"frequency_cm-1": 547, "symmetry": "Au", "relative_intensity": 0, "raman_active": false, "kinetic_energy": "O 70%, P 27%", "motion": "bends HPO₄ groups"}, {"frequency_cm-1": 557, "symmetry": "Au", "relative_intensity": 2, "raman_active": false, "kinetic_energy": "O 72%, P 21%", "motion": "bends HPO₄ groups"}, {"frequency_cm-1": 562, "symmetry": "Au", "relative_intensity": 5, "raman_active": false, "kinetic_energy": "O 71%, P 15%", "motion": "bends H₂PO₄ groups"}, {"frequency_cm-1": 563, "symmetry": "Ag", "relative_intensity": null, "raman_active": true, "kinetic_energy": "O 75%, P 19%"}, {"frequency_cm-1": 577, "symmetry": "Ag", "relative_intensity": null, "raman_active": true, "kinetic_energy": "O 73%, P 16%"}, {"frequency_cm-1": 591, "symmetry": "Ag", "relative_intensity": null, "raman_active": true, "kinetic_energy": "O 79%, P 16%", "motion": "bends HPO₄ groups"}, {"frequency_cm-1": 593, "symmetry": "Au", "relative_intensity": 5, "raman_active": false, "kinetic_energy": "O 80%", "motion": "bends HPO₄ groups"}, {"frequency_cm-1": 726, "symmetry": "Au", "relative_intensity": 1, "raman_active": false, "kinetic_energy": "H 93%", "motion": "turns H₂O groups"}, {"frequency_cm-1": 740, "symmetry": "Ag", "relative_intensity": null, "raman_active": true, "kinetic_energy": "H 93%", "motion": "turns H₂O groups"}, {"frequency_cm-1": 768, "symmetry": "Ag", "relative_intensity": null, "raman_active": true, "kinetic_energy": "H 95%"}, {"frequency_cm-1": 769, "symmetry": "Au", "relative_intensity": 2, "raman_active": false, "kinetic_energy": "H 95%", "motion": "turns H₂O groups"}, {"frequency_cm-1": 897, "symmetry": "Au", "relative_intensity": 8, "raman_active": false, "kinetic_energy": "H 55%, O 38%"}, {"frequency_cm-1": 902, "symmetry": "Ag", "relative_intensity": null, "raman_active": true, "kinetic_energy": "O 82%", "motion": "stretches P–O"}, {"frequency_cm-1": 909, "symmetry": "Au", "relative_intensity": 2, "raman_active": false, "kinetic_energy": "O 81%", "motion": "stretches P–O symmetrically"}, {"frequency_cm-1": 914, "symmetry": "Ag", "relative_intensity": null, "raman_active": true, "kinetic_energy": "O 65%, H 23%", "motion": "stretches P–O"}, {"frequency_cm-1": 922, "symmetry": "Au", "relative_intensity": 4, "raman_active": false, "kinetic_energy": "O 50%, H 42%"}, {"frequency_cm-1": 922, "symmetry": "Ag", "relative_intensity": null, "raman_active": true, "kinetic_energy": "H 76%, O 21%"}, {"frequency_cm-1": 929, "symmetry": "Ag", "relative_intensity": null, "raman_active": true, "kinetic_energy": "H 80%, O 17%", "motion": "bends H₂PO₄ groups"}, {"frequency_cm-1": 931, "symmetry": "Au", "relative_intensity": 6, "raman_active": false, "kinetic_energy": "H 90%", "motion": "bends H₂PO₄ groups"}, {"frequency_cm-1": 959, "symmetry": "Au", "relative_intensity": 15, "raman_active": false, "kinetic_energy": "O 44%, P 31%, H 25%", "motion": "stretches P–O antisymmetrically"}, {"frequency_cm-1": 988, "symmetry": "Ag", "relative_intensity": null, "raman_active": true, "kinetic_energy": "H 59%, O 24%, P 16%"}, {"frequency_cm-1": 997, "symmetry": "Au", "relative_intensity": 7, "raman_active": false, "kinetic_energy": "H 49%, O 43%"}, {"frequency_cm-1": 1006, "symmetry": "Ag", "relative_intensity": null, "raman_active": true, "kinetic_energy": "O 58%, P 28%", "motion": "stretches P–O"}, {"frequency_cm-1": 1019, "symmetry": "Au", "relative_intensity": 9, "raman_active": false, "kinetic_energy": "O 57%, P 27%, H 16%", "motion": "stretches P–O"}, {"frequency_cm-1": 1022, "symmetry": "Ag", "relative_intensity": null, "raman_active": true, "kinetic_energy": "O 57%, H 25%, P 18%", "motion": "stretches P–O"}, {"frequency_cm-1": 1043, "symmetry": "Ag", "relative_intensity": null, "raman_active": true, "kinetic_energy": "O 59%, P 39%", "motion": "stretches P–O"}, {"frequency_cm-1": 1055, "symmetry": "Ag", "relative_intensity": null, "raman_active": true, "kinetic_energy": "O 56%, P 40%", "motion": "stretches P–O antisymmetrically"}, {"frequency_cm-1": 1062, "symmetry": "Au", "relative_intensity": 38, "raman_active": false, "kinetic_energy": "O 57%, P 42%", "motion": "stretches P–O antisymmetrically"}, {"frequency_cm-1": 1076, "symmetry": "Au", "relative_intensity": 4, "raman_active": false, "kinetic_energy": "O 61%, P 37%", "motion": "stretches P–O"}, {"frequency_cm-1": 1088, "symmetry": "Au", "relative_intensity": 28, "raman_active": false, "kinetic_energy": "O 58%, P 36%", "motion": "stretches P–O"}, {"frequency_cm-1": 1122, "symmetry": "Ag", "relative_intensity": null, "raman_active": true, "kinetic_energy": "O 58%, P 41%", "motion": "stretches P–O antisymmetrically"}, {"frequency_cm-1": 1143, "symmetry": "Ag", "relative_intensity": null, "raman_active": true, "kinetic_energy": "O 59%, P 34%", "motion": "stretches P–O"}, {"frequency_cm-1": 1167, "symmetry": "Au", "relative_intensity": 6, "raman_active": false, "kinetic_energy": "O 58%, P 37%", "motion": "stretches P–O antisymmetrically"}, {"frequency_cm-1": 1277, "symmetry": "Ag", "relative_intensity": null, "raman_active": true, "kinetic_energy": "H 92%", "motion": "bends H₂PO₄ groups"}, {"frequency_cm-1": 1282, "symmetry": "Au", "relative_intensity": 4, "raman_active": false, "kinetic_energy": "H 92%", "motion": "bends H₂PO₄ groups"}, {"frequency_cm-1": 1323, "symmetry": "Au", "relative_intensity": 9, "raman_active": false, "kinetic_energy": "H 92%"}, {"frequency_cm-1": 1339, "symmetry": "Ag", "relative_intensity": null, "raman_active": true, "kinetic_energy": "H 88%", "motion": "bends H₂PO₄ groups"}, {"frequency_cm-1": 1347, "symmetry": "Au", "relative_intensity": 2, "raman_active": false, "kinetic_energy": "H 91%"}, {"frequency_cm-1": 1360, "symmetry": "Ag", "relative_intensity": null, "raman_active": true, "kinetic_energy": "H 94%", "motion": "bends HPO₄ groups"}, {"frequency_cm-1": 1666, "symmetry": "Au", "relative_intensity": 5, "raman_active": false, "kinetic_energy": "H 93%", "motion": "bends H₂O groups"}, {"frequency_cm-1": 1668, "symmetry": "Ag", "relative_intensity": null, "raman_active": true, "kinetic_energy": "H 93%", "motion": "bends H₂O groups"}, {"frequency_cm-1": 2573, "symmetry": "Ag", "relative_intensity": null, "raman_active": true, "kinetic_energy": "H 92%", "motion": "stretches O–H"}, {"frequency_cm-1": 2626, "symmetry": "Au", "relative_intensity": 85, "raman_active": false, "kinetic_energy": "H 92%", "motion": "stretches O–H"}, {"frequency_cm-1": 2798, "symmetry": "Au", "relative_intensity": 52, "raman_active": false, "kinetic_energy": "H 93%", "motion": "stretches O–H"}, {"frequency_cm-1": 2819, "symmetry": "Ag", "relative_intensity": null, "raman_active": true, "kinetic_energy": "H 93%", "motion": "stretches O–H"}, {"frequency_cm-1": 2866, "symmetry": "Ag", "relative_intensity": null, "raman_active": true, "kinetic_energy": "H 93%", "motion": "stretches O–H"}, {"frequency_cm-1": 2885, "symmetry": "Au", "relative_intensity": 100, "raman_active": false, "kinetic_energy": "H 93%", "motion": "stretches O–H"}, {"frequency_cm-1": 3409, "symmetry": "Au", "relative_intensity": 31, "raman_active": false, "kinetic_energy": "H 94%", "motion": "stretches O–H"}, {"frequency_cm-1": 3411, "symmetry": "Ag", "relative_intensity": null, "raman_active": true, "kinetic_energy": "H 94%", "motion": "stretches O–H"}, {"frequency_cm-1": 3578, "symmetry": "Ag", "relative_intensity": null, "raman_active": true, "kinetic_energy": "H 94%", "motion": "stretches O–H"}, {"frequency_cm-1": 3579, "symmetry": "Au", "relative_intensity": 18, "raman_active": false, "kinetic_energy": "H 94%", "motion": "stretches O–H"}]}, "ground_state": {"method": "r²SCAN", "program": "dft", "energy_above_hull_meV_per_atom": 0, "magnetic_order": "none"}, "notes_on_the_results": {"notes": ["The second strongest line, at 2626 cm⁻¹, is 85% as strong as the strongest, so a small error could make them change places.", "The Born charges, as means over directions and each element's atoms, are 1.23 for K, 2.08 for Zn, 0.73 for H, 3.27 for P and −1.50 for O. A line's dipole needn't follow from the mean Born charges, since their principal values run from 0.27 to 1.97 for H and from −2.63 to −0.83 for O.", "A proton lies in a short hydrogen bond, which harmonic vibrations describe poorly.", "The remaining notes are on the crystal's structure and ground state.", "Learned potentials relaxed some other structures of this formula and put them higher, and DFT didn't calculate them, so one may still be lower."]}, "run_times": {"this_property": ["r²SCAN DFPT Γ-point phonons, permittivity and Born charges with their ground state (36 atoms, 3×3×3 k-mesh, further k-points of its own for the field's response): 3.2 min on 16 vCPUs (Intel Xeon)."]}}